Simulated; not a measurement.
{"formula": "UO2(IO3)2", "space_group": "P2_1/c", "property": "refractive index and optical absorption", "method": {"name": "r²SCAN with spin–orbit coupling, by independent particles, with the shift that would give HSE06's gap without the coupling, and without excitons, local fields or phonons", "program": "dft", "known_error": "In our tests it missed 15 measured gaps of compounds of Tl, Pb or Bi by 0.4 eV on average, mostly too low, and eight refractive indices were 4% too high."}, "notes": ["Each transition is smeared by 0.1 eV, which limits how well an onset is placed.", "The onsets share the error of HSE06's gap.", "The remaining notes are on the crystal's structure and ground state.", "Where empty 5f levels set the gap, that in r²SCAN can be far narrower than a hybrid functional's, and we haven't tested it against measurement.", "With spin–orbit coupling a gap in r²SCAN is usually too narrow, so it needn't be nearer the real one than the gap without."], "structure": {"cell": {"a": 4.247, "b": 16.581, "c": 5.731, "beta": 117.58}, "sites": [["U", "2a", 0, 0, 0], ["I", "4e", 0.4011, 0.162, 0.7202], ["O", "4e", 0.1635, 0.6306, 0.7439], ["O", "4e", 0.1816, 0.0554, 0.3013], ["O", "4e", 0.4214, 0.0642, 0.8883], ["O", "4e", 0.4443, 0.7261, 0.4964]], "relaxed_in": "r²SCAN", "starting_structure": "a measured one from the Crystallography Open Database"}, "values": {"refractive_index_at_long_wavelengths": 1.98, "electronic_permittivity": 3.9, "refractive_index_at_589_nm": 2.03, "refractive_index_at_589_nm_by_polarisation": {"at 58° from c": 1.9, "at 30° from a": 2.07, "along b": 2.1}, "birefringence_at_long_wavelengths": 0.169, "birefringence_at_589_nm": 0.192, "abbe_number": 26, "onset_of_direct_absorption_at_1_per_μm_eV": 3.96, "onset_above_band_gap_eV": 0.08, "onset_of_direct_absorption_at_10_per_μm_eV": 4.56, "direct_absorption_at_589_nm_per_μm": 0, "efficiency_of_an_ideal_solar_cell_0.5_μm_thick_by_direct_absorption_percent": 0.0}, "ground_state": {"method": "r²SCAN", "program": "dft", "energy_above_hull_meV_per_atom": 0, "magnetic_order": "none"}, "notes_on_the_results": {"notes": ["Every transition is moved up by 1.66 eV, which without the coupling would make the least direct gap 4.27 eV, as in HSE06. The coupling narrows r²SCAN's least direct gap by 0.33 eV, to 2.28 eV, which the shift makes 3.94 eV. It narrows r²SCAN's band gap by 0.33 eV, and the same change turns the 4.21 eV in HSE06 into 3.88 eV.", "Some polarisation reaches 1 per μm at 3.94 eV, and at 4.10 eV all of them do, a spread of 0.16 eV. The first polarisation lies at 5° from a and the last nearly perpendicular to the ab plane, 89° apart.", "Up to 11 eV, the mean ε₂, smoothed, has a peak of 4.7 at 7.5 eV.", "Without the coupling, by the same functional and shift, absorption would reach 1 per μm at 4.27 eV, which is 0.06 eV above its band gap of 4.21 eV; the spread between polarisations would be 0.12 eV; the index at 589 nm would be 2.03; the Abbe number would be 27.0; a film's efficiency would be 0.0%.", "Local fields, which are strong in a molecule or a molecular ion, would lower the index most along its bonds, and can halve the birefringence. With an empty 5f shell, the real absorption can begin far under HSE06's gap. UO₃'s begins about 1 eV under it (Wei et al., Chem. Sci. 16, 6744, 2025), and uranyl salts absorb from 2.5 eV (Skrodzki et al., Sci. Rep. 8, 11629, 2018), though our HSE06 gives UO₂F₂ a gap of 5.0 eV. r²SCAN misplaces the f levels of uranium, so the transitions from or to them are unreliable.", "A uranyl group also absorbs light from about 2.5 eV (Skrodzki et al., 2018, Sci. Rep. 8, 11629), by an excitation within the group, which a band gap leaves out."]}, "run_times": {"this_property": ["r²SCAN single point (22 atoms, 24 k-points): 17 s on 4 vCPUs (AMD EPYC).", "HSE06 single point with band energies (22 atoms, 24 k-points, bands at 7 k-points): 3.4 min on 16 vCPUs (AMD EPYC).", "r²SCAN+SOC single point with band energies (22 atoms, 24 k-points, with a search for the band edges over many further k-points): 12 min on 16 vCPUs (AMD EPYC).", "r²SCAN+SOC single point with independent-particle optics (22 atoms, 96 k-points, 768-point k-mesh for the optics, 194 empty bands): 48 min on 32 vCPUs (AMD EPYC).", "r²SCAN single point with independent-particle optics (22 atoms, 96 k-points, 768-point k-mesh for the optics, 97 empty bands): 4.2 min on 16 vCPUs (AMD EPYC).", "r²SCAN single point with independent-particle optics (22 atoms, 48 k-points, 97 empty bands): 10 min on 4 vCPUs (AMD EPYC).", "Together these used 32 vCPU-hours."]}}